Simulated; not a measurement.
{"formula": "EuCu2Ge2", "space_group": "I4/mmm", "property": "magnetic ground state among collinear orders", "method": {"name": "r²SCAN", "program": "our DFT code", "known_error": "On compounds whose moments are Eu's in our tests, it told rightly whether a magnet has a net moment or is an antiferromagnet in 40 of 65, gave a net moment to 25 of the 51 antiferromagnets, and gave moments to all 6 that have no magnetic order. Its competing phases and elements may have used one too. Put on one zero, their energies agreed within 0.13 meV per atom in nine of ten, but about one magnetic run in fifty ended in another state."}, "notes": ["The moments are spins alone, and a site's is that within a sphere whose radius is about 0.4 of its atom's shortest bond.", "r²SCAN puts Eu's filled 4f levels too high, which narrows the gap of a compound of divalent Eu or closes it, and its volume can be 5% too small. It also binds trivalent Eu too weakly, by about 0.6 eV for each Eu atom beyond its usual error, in our test against measurement.", "r²SCAN can choose the wrong magnetic order in a metal."], "caution": "Some of these results are doubtful; see the notes after them.", "values": {"magnetic_order": "antiferromagnetic", "kind_of_order_is_decided_in_this_method": true, "net_moment_μB_per_formula_unit": 0.0, "site_moments_μB": {"Eu": [6.73, -6.73]}, "list_of_orders": [{"order": "the ground state's order (spins opposed in half of the Eu–Eu pairs at 4.17 Å, half at 5.87 Å and all at 5.90 Å)", "energy_meV_per_magnetic_atom": -14.7}, {"order": "spins opposed in all of the Eu–Eu pairs at 4.17 Å, half at 5.87 Å and none at 5.90 Å", "energy_meV_per_magnetic_atom": -8.9}, {"order": "spins opposed in none of the Eu–Eu pairs at 4.17 Å, all at 5.87 Å and none at 5.90 Å", "energy_meV_per_magnetic_atom": -4.6}, {"order": "parallel spins", "energy_meV_per_magnetic_atom": 0}]}, "structure": {"cell": {"a": 4.171, "c": 10.149}, "sites": [["Eu", "2a", 0, 0, 0], ["Cu", "4d", 0, 0.5, 0.25], ["Ge", "4e", 0, 0, 0.3758]], "relaxed_in": "r²SCAN", "starting_structure": "a calculated one from the Materials Project"}, "measured": ["The measured magnetic order of its Eu atoms is antiferromagnetic, at 2 K, by magnetic susceptibility and Mössbauer spectroscopy, on single crystals (Wang et al., Solid State Communications, 2010).", "A real order can be non-collinear, or repeat over a longer distance than any of the few arrangements that are calculated."], "ground_state": {"method": "r²SCAN", "program": "our DFT code", "energy_above_hull_meV_per_atom": 0}, "repeats": [{"of": "relaxation and ground state", "report": ["VASP relaxed EuCu₂Ge₂ again in r²SCAN, from our DFT code's structure but with its own starting spins, with VASP's own PAW files and energies of the elements. Our DFT code's values are in brackets.", "It has space group I4/mmm, with a = 4.165 Å (4.171 Å), c = 10.135 Å (10.149 Å), and no atom shifted by more than 0.001 Å within the cell.", "Formation energy: −0.493 eV per atom (−0.481).", "Volume: 17.58 Å³ per atom (17.66).", "Gap: 0.00 eV (0.00).", "Net moment: 0.00 μB per formula unit (0.00).", "Largest site moment: 6.71 μB (6.73).", "Magnetism: antiferromagnetic, with no net moment. Spins are opposed in half of the Eu–Eu pairs at 4.16 Å and in half at 5.86 Å. The spins form alternating (101) layers, 3.9 Å apart. The moments within atomic spheres, whose radii are about 0.4 of each atom's shortest bond and so grow with it, are Eu ±6.71 μB.", "This is the lowest state found from four collinear starts. On the structure relaxed from parallel spins, rougher runs with fewer k-points give the states these energies in meV per Eu, by the share of Eu–Eu pairs that are opposed: this order (half at 4.16 Å and 2/3 at 5.88 Å), −10.3; all at 4.16 Å and 1/3 at 5.88 Å, −7.0; parallel, 0; none at 4.16 Å and 2/3 at 5.88 Å, +1.3. With each relaxed and with the full k-points, this state lies 14.8 meV per Eu below parallel spins."], "run_times": {"this_calculation": ["VASP, r²SCAN single point, 5 runs (spin-polarised): from 90 s (5 atoms, 75 k-points, light settings) to 9.6 min (10 atoms, 128 k-points, light settings) on 4 vCPUs (AMD EPYC), summing to 25 min.", "VASP, r²SCAN single point, 3 runs (10 atoms, spin-polarised): from 3.4 min (128 k-points, light settings) to 64 min (256 k-points) on 16 vCPUs, summing to 73 min.", "The learned potential PET-OMat, finite-difference Hessian to precondition DFT's relaxation, 3 runs: from 7 s (5 atoms) to 9 s (10 atoms) on 4 vCPUs (Intel Xeon), summing to 24 s.", "VASP, r²SCAN relaxation, 2 runs (5 atoms, spin-polarised): 2.7 min (200 k-points, 3 steps) and 4.2 min (512 k-points, 2 steps) on 16 vCPUs (AMD EPYC).", "VASP, r²SCAN relaxation (10 atoms, 256 k-points, spin-polarised, 7 steps): 41 min on 32 vCPUs (AMD EPYC).", "VASP, r²SCAN single point with band energies (10 atoms, 256 k-points, bands at 232 k-points, spin-polarised): 32 min on 32 vCPUs (Intel Xeon).", "Together these used 62 vCPU-hours."]}}], "notes_on_the_results": {"notes": ["By their coarse meshes of k-points, the list's energies can be several meV off.", "Spins are opposed in half of the Eu–Eu pairs at 4.17 Å and in half at 5.87 Å. The spins form alternating (101) layers, 3.9 Å apart.", "This is the lowest state found from four collinear starts. The list's distances and energies, per Eu, are from rougher runs with fewer k-points, on the structure relaxed from parallel spins. With the full k-points, and relaxed only where that promised a gain, this state lies 10.4 meV per Eu below parallel spins. Relaxing this order promised next to no gain, so its structure is the one to which the parallel start relaxed."]}}